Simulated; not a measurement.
{"formula": "Mn3Ge", "space_group": "P6_3/mmc", "property": "dilute substitutional solute", "of": {"solute": "Y"}, "method": {"name": "r²SCAN supercell, relaxed in a fixed cell and corrected for its strain", "program": "dft", "known_error": "In pure non-magnetic metals, plain r²SCAN missed 22 measured heats of solution by 0.13 eV on average and up to 0.5, 32 changes of volume by 0.6 Å³ and up to 3.8, with transition metals' the worst, and 18 bindings with a vacancy by 0.07 eV and up to 0.2, and all three heats at saturation were 0.3 to 0.7 eV too high; no compound was checked; no magnet was checked in this functional."}, "notes": ["One atom of Y took the place of one of Mn or Ge in a ferrimagnetic supercell of 64 atoms that repeats every 10.3 Å, and the atoms were relaxed in the fixed cell. Each of three unlike sites was calculated.", "No site between the atoms was calculated. Each relaxation kept its starting symmetry, so a lower form with less would have been missed. Zero-point motion and the entropy of vibrations are left out.", "The remaining notes are on the crystal's structure and ground state.", "A real form can lie above another if it is made at high pressure or temperature. DFT can also misrank two forms, as r²SCAN puts rutile above anatase, and hcp Co above bcc.", "r²SCAN can give a metal moments that are too large, or that the real one lacks, and can choose the wrong order.", "r²SCAN's large moments on Mn made several metals' volumes over 5% too large in our tests."], "caution": "Some of these results are doubtful; see the notes after them.", "structure": {"cell": {"a": 5.35, "c": 4.41}, "sites": [["Mn", "6h", 0.8339, 0.6678, 0.25], ["Ge", "2c", "1/3", "2/3", 0.25]], "relaxed_in": "r²SCAN", "starting_structure": "a calculated one from the Materials Project"}, "values": {"replaces": "Mn", "heat_of_solution_from_its_element_eV": 0.95, "chemical_potential_of_the_replaced_atom_for_that_heat_from_its_element_eV": -0.05, "heat_of_solution_at_saturation_eV": 2.84, "change_of_volume_Å3_per_solute_atom": 29.7}, "ground_state": {"method": "r²SCAN", "program": "dft", "energy_above_hull_meV_per_atom": 36, "magnetic_order": "ferrimagnetic"}, "notes_on_the_results": {"notes": ["Its heat of solution on Mn is 0.95 eV, counted from hcp Y (space group P6_3/mmc, ferromagnetic in r²SCAN, unlike the real metal; the moments lower it by about 40 meV per atom). That is for the growth of the host that favours the solute most, with a chemical potential, counted from the element at 0 K, of −0.05 eV for Mn, in equilibrium with solid Mn₅Ge₂ from the Materials Project. It would be 1.12 eV on Mn and 2.21 eV on Ge, in the growth that favours each. At saturation the heat on Mn is 2.84 eV, with chemical potentials, counted from the elements at 0 K, of −1.89 eV for Y and −0.05 eV for Mn, in equilibrium with solid Mn₄Ge from our own calculations and solid YMn₂Ge₂ from the Materials Project. That heat depends on how stable solid Mn₄Ge really is, for which only a predicted structure was used. The higher that is, the less dissolves. The host lies 36 meV per atom above its competing phases, which set the chemical potentials. Its own atoms' are on average that much higher, and one element's may be several times that, which would shift the heats.", "Relaxing moves the nearest atoms: 8 Mn by 0.14 Å outwards on average; 4 Ge by 0.13 Å outwards on average. By the cell's stress and the host's bulk modulus, each atom of Y would swell the crystal by 29.7 Å³, or 217% of a mean atom's volume. For the fixed cell's strain, 0.15 eV has been taken off its energy there. For so large a misfit, larger cells changed the heats by up to 0.2 eV in our tests. The Y has next to no moment. It changes the crystal's net moment by −3.11 μB.", "The remaining notes are on the crystal's structure and ground state.", "Another structure of this formula, one from our own calculations in space group I4/mmm, lies 29 meV per atom below the crystal.", "A non-collinear magnetic order, of which none was calculated, is likely to be lower.", "In its magnetic order, a distortion strains the crystal by up to 0.6% and shifts atoms by up to 0.06 Å, which is averaged out in the structure that is given."]}, "run_times": {"this_property": ["Choice of a supercell: 2 s on 16 vCPUs (Intel Xeon).", "r²SCAN single point (8 atoms, 1,536 k-points, spin-polarised): 42 s on 4 vCPUs (Intel Xeon 6975P-C).", "r²SCAN single point, 4 runs (spin-polarised): from 21 s (8 atoms, 1,536 k-points) to 15 min (64 atoms, 192 k-points) on 16 vCPUs (AMD EPYC), summing to 24 min.", "r²SCAN single point (64 atoms, 192 k-points, spin-polarised): 6.7 min on 32 vCPUs (AMD EPYC).", "r²SCAN relaxation in a fixed cell, 6 runs (64 atoms, 3×3×3 k-mesh, spin-polarised): from 3.5 min (5 steps) to 5.7 min (6 steps) on 16 vCPUs (AMD EPYC), summing to 28 min.", "Together these used 17 vCPU-hours.", "Its runs, timed or not, include those on the perfect crystal, but not any shared ones behind its elements' energies and its competing phases."]}}